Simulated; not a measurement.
{"formula": "SrGeRuO5", "space_group": "C2/c", "property": "lattice thermal conductivity", "of": {"temperature_K": 300}, "method": {"name": "the phonons' Boltzmann equation with three-phonon, four-phonon and isotope scattering but none by spins, and wave-like tunnelling between branches, on forces from r²SCAN", "program": "The DFT code, phono3py 4.13 and FourPhonon 1.3, with our own scripts for the force constants", "known_error": "In our test of r²SCAN near 300 K on 44 crystals that are bonded in three dimensions, it lay typically 13% above single crystals' measured values and 50% above polycrystals', and one in ten was off by a factor of 2. None of those was a metal or a magnet, or held hydrogen."}, "notes": ["The crystal is taken as perfectly ordered, and any mixing of its elements on one kind of site, as in a solid solution, would usually lower the conductivity, and greatly if their masses differ widely.", "The conductivity is a mean over directions, for the perfect lattice as it is at 0 K, whether or not that survives to this temperature.", "The force constants were fitted to the forces in 46 randomly displaced supercells, with Born charges found by perturbation theory with PBEsol+U, on the crystal as relaxed in that, with a U of 3.5 eV on Ru.", "The forces are those of the antiferromagnetic state that was calculated, at 0 K. Heat that the spins carry is left out, and so is their scattering of phonons. That scattering would lower the lattice's part, above all where the spins are disordered. In our test at 300 K, MnF₂, MnO and MnTe, and NiO and Fe₂O₃ with a U, came out at 0.7 to 1.4 times their measured conductivities, but Cr₂O₃ at 3.4 times.", "The strongest bonds set the cubic forces' share, which says little of a loosely held atom.", "The carriers' medians are weighted by the heat that each mode carries, and that of the free path needn't be the product of the other two. These medians follow whichever modes still carry the heat, so more scattering can raise them.", "Branches are counted from the lowest at each wavevector.", "The phonons' mesh has 490 wavevectors, and a listed mode's share of the heat is that of all its equivalent wavevectors together. The modes nearest Γ also stand for the longer waves that the mesh misses, so their shares, and those of the lowest frequencies, depend on the mesh.", "Tunnelling between branches is in the conductivity, and is left out of the shares of the heat and of the medians.", "The heat capacity and the diffusivity too are the vibrations' alone.", "Wavevectors q are in the reciprocal axes of the conventional cell.", "The remaining notes are on the crystal's structure and ground state.", "r²SCAN can choose the wrong magnetic order, or give one to a crystal that really has none."], "caution": "The crystal's structure or ground state is in some doubt; see the notes after the results.", "structure": {"cell": {"a": 6.83, "b": 9.164, "c": 7.175, "beta": 113.78}, "sites": [["Sr", "4e", 0, 0.3362, 0.25], ["Ge", "4e", 0, 0.6902, 0.25], ["Ru", "4a", 0, 0, 0], ["O", "4e", 0, 0.0543, 0.25], ["O", "8f", 0.1064, 0.2061, 0.6067], ["O", "8f", 0.1878, 0.4298, 0.9231]], "relaxed_in": "r²SCAN", "starting_structure": "a calculated one from the Alexandria database"}, "values": {"conductivity_W_per_m_K": 5.5, "conductivity_by_axis_W_per_m_K": {"a": 5.8, "b": 4.7, "c": 4.9}, "principal_conductivities_W_per_m_K": [4.5, 4.7, 7.2], "isotopically_pure_conductivity_W_per_m_K": 5.5, "conductivity_in_100_nm_grains_W_per_m_K": 3.8, "conductivity_by_axis_within_one_100_nm_grain_W_per_m_K": {"a": 4.0, "b": 3.5, "c": 3.6}, "frequency_below_which_heat_is_carried_in_100_nm_grains_cm-1": {"50%": 85, "90%": 263}, "percent_of_heat_by_the_lowest_three_branches_in_100_nm_grains": 51, "lattice_thermal_diffusivity_mm2_per_s": 2.2, "isochoric_heat_capacity_MJ_per_m3_K": 2.44, "heat_carriers": {"median_free_path_nm": 25, "median_speed_km_per_s": 2.9, "median_lifetime_ps": 6.8, "percent_of_heat_capacity_that_carries_half_the_heat": 0.84}, "frequency_below_which_heat_is_carried_cm-1": {"50%": 57, "90%": 204}, "percent_of_heat_by_frequency_cm-1": {"0 to 50": 43, "50 to 100": 28, "100 to 150": 12, "150 to 200": 7, "200 to 250": 3, "250 to 300": 2, "300 to 350": 2, "over 350": 4}, "percent_of_heat_by_branch": {"1": 16, "2": 32, "3": 16, "4": 7, "5": 4, "6": 2, "7 to 48": 22}, "modes_that_carry_the_most_heat": [{"branch": 2, "at": "q = (0, 0, 1/7)", "equivalent_wavevectors": 2, "frequency_cm-1": 26, "speed_km_per_s": 5.0, "lifetime_ps": 95, "percent_of_heat": 7.0}, {"branch": 2, "at": "q = (0, 1/5, 0)", "equivalent_wavevectors": 2, "frequency_cm-1": 22, "speed_km_per_s": 3.0, "lifetime_ps": 140, "percent_of_heat": 4.0}, {"branch": 2, "at": "q = (1/7, 0, 0)", "equivalent_wavevectors": 2, "frequency_cm-1": 22, "speed_km_per_s": 3.0, "lifetime_ps": 110, "percent_of_heat": 3.0}, {"branch": 1, "at": "q = (1/7, 0, 0)", "equivalent_wavevectors": 2, "frequency_cm-1": 20, "speed_km_per_s": 2.6, "lifetime_ps": 120, "percent_of_heat": 2.4}, {"branch": 3, "at": "q = (0, 0, 1/7)", "equivalent_wavevectors": 2, "frequency_cm-1": 47, "speed_km_per_s": 5.9, "lifetime_ps": 22, "percent_of_heat": 2.2}, {"branch": 3, "at": "q = (1/7, 0, −1/7)", "equivalent_wavevectors": 2, "frequency_cm-1": 45, "speed_km_per_s": 5.8, "lifetime_ps": 19, "percent_of_heat": 2.0}, {"branch": 2, "at": "q = (1/7, 1/5, 0)", "equivalent_wavevectors": 4, "frequency_cm-1": 41, "speed_km_per_s": 3.8, "lifetime_ps": 26, "percent_of_heat": 1.9}, {"branch": 3, "at": "q = (0, 1/5, 0)", "equivalent_wavevectors": 2, "frequency_cm-1": 49, "speed_km_per_s": 6.6, "lifetime_ps": 13, "percent_of_heat": 1.8}], "heat_capacity_weighted_anharmonic_linewidth_percent_of_frequency": 1.9, "cubic_forces_at_classical_thermal_displacements_percent_of_harmonic": 16, "four_phonon_percent_of_heat_carrying_phonons_scattering": 8, "tunnelling_percent_of_conductivity": 7}, "ground_state": {"method": "r²SCAN", "program": "dft", "energy_above_hull_meV_per_atom": 18, "magnetic_order": "antiferromagnetic"}, "notes_on_the_results": {"notes": ["The direction of the lowest principal value lies 21° from c.", "The conductivity would be 10% higher without four-phonon scattering, and 3% lower in the relaxation-time approximation.", "Our own correction for the longest sound waves, which phono3py's mesh samples poorly, gives 14% of the conductivity.", "The grains' walls are taken to scatter every phonon. The conductivity in grains includes 0.38 W/(m K) of tunnelling, which was calculated again with the walls' scattering added to the modes' widths. The values by axis within one grain include tunnelling.", "Tunnelling isn't calculated again for the mean values without four-phonon scattering and with one isotope of each element, but is held at 0.38 W/(m K).", "By the fitted force constants, the lowest optical mode at Γ is 59 cm⁻¹, with 83% of its kinetic energy on Sr and 12% on O; and the lowest mode of the waves that double the cell, at q = (1/2, 1/2, 0), is 49 cm⁻¹, moving the atoms mostly along c, with 62% of its kinetic energy on Sr, 15% on Ru, 12% on O and 11% on Ge. A mode can be low because its atoms are heavy, so these shares needn't show which atom is held most loosely.", "A separate calculation of its harmonic spectrum, by frozen waves, found no imaginary mode at its own wavevectors.", "The remaining notes are on the crystal's structure and ground state.", "Without a U, the gap in r²SCAN of a compound with moments on an open d shell can be several times too narrow.", "The ground state leaves out spin–orbit coupling, which is strong on Ru, and can change or remove the moments, and with them the order and any gap."]}, "run_times": {"this_property": ["Drawing of randomly displaced supercells: 3 s on 4 vCPUs (AMD EPYC).", "r²SCAN single point, 50 runs (spin-polarised): from 2.0 min (96 atoms, 18 k-points) to 16 min (160 atoms, 40 k-points) on 16 vCPUs (AMD EPYC), summing to 4.2 h.", "PBEsol+U single point, 2 runs (32 atoms, 24 k-points, spin-polarised): 22 to 23 s each on 4 vCPUs (AMD EPYC).", "PBEsol+U single point (32 atoms, 96 k-points, spin-polarised): 21 s on 16 vCPUs (AMD EPYC).", "PBEsol+U search for the lowest filling of the orbitals (32 atoms, 8 k-points, spin-polarised, light settings): 3.0 min on 4 vCPUs (AMD EPYC).", "PBEsol+U relaxation (32 atoms, 24 k-points, spin-polarised, 6 steps): 19 s on 16 vCPUs (AMD EPYC).", "PBEsol+U single point with band energies, 2 runs (32 atoms, 96 k-points, spin-polarised): 23 s (bands at 15 k-points) and 37 s (bands at 70 k-points) on 16 vCPUs (AMD EPYC).", "PBEsol+U DFPT permittivity and Born charges with their ground state (32 atoms, 60 k-points, further k-points of its own for the field's response, spin-polarised): 2.6 min on 16 vCPUs (AMD EPYC).", "phono3py and FourPhonon, phonon Boltzmann transport with three-phonon scattering and randomly sampled four-phonon processes, after a fit of force constants to given forces (16 atoms, 490 three-phonon q-points): 6.8 min on 16 vCPUs (AMD EPYC).", "Together these used 70 vCPU-hours."]}}